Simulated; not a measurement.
{"formula": "Ca2Pt3AuSi4", "space_group": "P-4m2", "property": "plasma frequency and Fermi velocity", "method": {"name": "r²SCAN", "program": "The DFT code and BoltzTraP2 26.3.1", "known_error": "In our tests on 28 metals, its plasma frequencies missed the measured ones by 13% in the median and were mostly too high, most of all in the magnets Fe and FeSn, at 1.7 and 2.6 times the measured."}, "notes": ["BoltzTraP2 interpolated the bands from 720 irreducible k-points. The sums over the Fermi surface are at 300 K, without spin–orbit coupling. The plasma frequency is Drude's, unscreened. All electrons are taken to have one mean free path λ, which isn't calculated. Correlations that make electrons heavier are left out."], "structure": {"cell": {"a": 4.239, "c": 9.889}, "sites": [["Ca", "2g", 0, 0.5, 0.2551], ["Pt", "1a", 0, 0, 0], ["Pt", "2g", 0, 0.5, 0.6221], ["Au", "1b", 0.5, 0.5, 0], ["Si", "1c", 0.5, 0.5, 0.5], ["Si", "1d", 0, 0, 0.5], ["Si", "2g", 0, 0.5, 0.8644]], "relaxed_in": "r²SCAN", "starting_structure": "a calculated one from the Alexandria database"}, "values": {"plasma_frequency_eV": 4.99, "rms_fermi_velocity_1e5_m_per_s": 6.84, "resistivity_times_mean_free_path_1e-16_ohm_m2": 14.0, "lowest_plasma_frequency_eV": 2.64, "highest_plasma_frequency_eV": 5.82, "resistivity_times_mean_free_path_along_best_axis_1e-16_ohm_m2": 10.3, "resistivity_times_mean_free_path_along_worst_axis_1e-16_ohm_m2": 48.4}, "ground_state": {"method": "r²SCAN", "program": "dft", "energy_above_hull_meV_per_atom": 6, "magnetic_order": "none"}, "notes_on_the_results": {"notes": ["The plasma frequency is 5.82 eV in the ab plane and 2.64 along c, with a root mean square of 4.99. On their own k-mesh, these sums have 0.36 states per eV and atom at the Fermi level.", "The resistivity times λ is 10.3 × 10⁻¹⁶ Ω m² in the ab plane and 48.4 along c, with a harmonic mean of 14.0."]}, "run_times": {"this_property": ["r²SCAN single point with band energies (10 atoms, 256 k-points, bands at 50 k-points): 27 s on 4 vCPUs (AMD EPYC).", "r²SCAN single point with band energies, 6 runs (10 atoms, 256 k-points): from 15 s (bands at 126 k-points) to 22 s (bands at 720 k-points) on 16 vCPUs (AMD EPYC), summing to 1.8 min.", "BoltzTraP2, band interpolation and Boltzmann transport, 4 runs (10 atoms): from 5 s (6 bands, 50 irreducible k-points) to 7 s (7 bands, 720 irreducible k-points) on 4 vCPUs (AMD EPYC), summing to 24 s.", "Together these used 32 vCPU-minutes."]}}